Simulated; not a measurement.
{"formula": "Cs2S2O6", "space_group": "P6_3mc", "property": "Bader charges", "method": {"name": "r²SCAN, with Bader's analysis of the density", "program": "our DFT code", "known_error": "In our tests on over 100 crystals, our DFT code's and VASP's mean charges of an element differed by 0.01 e in the median, and by about 0.3 e at most, in perchlorates, where our DFT code's match a calculation with all the electrons."}, "notes": ["A Bader charge is not an oxidation state: in a salt it's usually smaller, and in an alloy it also counts how the atoms share the space.", "Our own script averages the atoms' charges, and gives any maximum of the density on a bond between two like atoms of a non-metal or metalloid to those atoms.", "The remaining notes are on the crystal's structure and ground state.", "The gap in r²SCAN is typically 20 to 30% too narrow, by our tests."], "values": {"mean_charges_e": {"Cs": 0.92, "S": 3.28, "O": -1.4}, "mean_basin_volumes_Å3": {"Cs": 37.1, "S": 5.5, "O": 18.8}}, "structure": {"cell": {"a": 6.349, "c": 11.672}, "sites": [["Cs", "2a", 0, 0, 0], ["Cs", "2b", "1/3", "2/3", 0.2395], ["S", "2b", "1/3", "2/3", 0.7207], ["S", "2b", "1/3", "2/3", 0.9053], ["O", "6c", 0.2044, 0.7956, 0.6909], ["O", "6c", 0.4619, 0.5381, 0.9376]], "relaxed_in": "r²SCAN", "starting_structure": "a measured one from the Crystallography Open Database"}, "ground_state": {"method": "r²SCAN", "program": "our DFT code", "energy_above_hull_meV_per_atom": 18, "magnetic_order": "none"}, "notes_on_the_results": {"notes": ["The basins leave out 3% of the cell, where the density is under 0.001 electrons per bohr³."]}, "run_times": {"this_property": ["Our DFT code, r²SCAN single point with Bader charges (20 atoms, 144 k-points): 32 s on 4 vCPUs (AMD EPYC)."]}}